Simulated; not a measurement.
{"step": "Ti(CH3CH(CH3)O)3(CH3C(CH3)O)* → Ti(CH3CH(CH3)O)3* + CH3C(CH3)O*", "face": "Al₃Ti(110)", "about": "Part of a network of reactions for the thermal atomic layer deposition of Al3Ti on itself. The slab was cut from the crystal at rev-vdW-DF2's lattice (a = 3.833, c = 8.610 Å), and is 8.1 Å thick, with its lowest 57% of atoms held and Al outermost. In rev-vdW-DF2 it had the lowest surface energy of 23 endings of 9 low-index faces that aren't polar, each in its smallest cell, at chemical potentials midway between those of the film's equilibria with its two neighbouring solids. In rev-vdW-DF2's tests of this slab with Cl, CO and an adatom, a finer k-mesh than the energies' moved an energy of adsorption by up to 0.03 eV (1.9%), a wider cell (where the site was the same) by 0.007 eV (0.5%), and more held layers by 0.07 eV (4.5%), where the percentages are of those energies' mean size.", "method": "Plane-wave PAW DFT in our DFT code. rev-vdW-DF2 made the structures and vibrations, from starts that learned potentials proposed, and r²SCAN+rVV10, optB88-vdW and RPBE are single points on those structures. optB88-vdW is close kin to rev-vdW-DF2, so their agreement shows little, and RPBE has no dispersion, so it binds large fragments too weakly. A star marks what is adsorbed. Each fragment is alone in its cell on a clean face, where a film that grows is crowded and rough. Energies are electronic, with no zero-point energy unless they say so. The slab is Al88Ti24, with its lowest 64 atoms held, in a cell of 1.87 nm² by 27.5 Å, with a dipole correction. Its k-mesh is 2×2 shifted for structures and 2×2 shifted for energies, which are extrapolated from a Gaussian smearing of 0.2 eV. Each energy had a search for lower electronic states. rev-vdW-DF2's also tested for a magnet, and the other methods have spin only where it found one. Wavenumbers are with the slab held still, so by the reduced mass the stretch of a bond to one of its atoms is too low, by up to about half where that atom is much the lighter. Reactants and products are each at their lowest found, and apart, from runs that aren't among those timed here. Atoms count as bonded within 1.22 times the sum of their covalent radii plus 0.1 Å, and hollows of different stacking aren't told apart.", "search": "The learned potential PET-MAD began 18 scans and 40 guesses with the bonds half made, and refined the lowest, which it also tried at 24 other places. Another learned potential climbed from 32 copies of the lowest tops. DFT tried 2 of the lowest paths, and a lower one may exist. Moves between sites and conformers are taken to be faster than the step. One calculator jumped between all these structures, which is the likely cause of any warning on its trajectory's energy.", "known_errors": ["Against 15 barriers of small molecules on Ru, Rh, Ir and NiAl, derived from measurements (three are those of functionals that match molecular beams, one of them RPBE), the mean absolute error was 0.41 eV (46% of the mean size) in rev-vdW-DF2, 0.50 (55%) in r²SCAN+rVV10, 0.35 (39%) in optB88-vdW and 0.16 (18%) in RPBE. On average rev-vdW-DF2 put the 7 from the gas 0.56 eV (77%) too low, the 5 splittings on the surface 0.29 eV (31%) too low and the 3 recombinations 0.28 eV (22%) too high. In rev-vdW-DF2, 29 differences between them of over 0.2 eV (0.87 on average) were 58% off, and 86% had the right sign. So rev-vdW-DF2 missed our pass mark (0.2 eV and 25%, with differences under 50% off and 85% right in sign). RPBE met it. Trends between faces are barely tested. No measured case had a halogen, a precursor or a large ligand, or was on Mo or a silicide.", "In all 26 whole reactions that were checked against tabulated enthalpies (of metal halides, carbonyls and RuO₄), all four methods put the way from the gaseous precursor to the film too far uphill, by a mean 1.6 to 1.9 eV a molecule (47% to 57% of the mean size). Their spread doesn't show this error, and how it's shared among the steps is unknown.", "A random 162 steps were searched again on PET-MAD alone, about three times as hard and from another seed. In rev-vdW-DF2 its top was over 0.1 eV lower (about 14% of a typical barrier) in 24, and that much higher in 11. Only 10 of the lower ones were converged saddles that lead to the products, and those were at most 0.5 eV lower.", "As a test of the program alone, VASP made r²SCAN+rVV10 single points on the same structures for 1099 steps of smaller fragments without spin. Its barriers differed from our DFT code's by a mean 0.004 eV (0.6% of their mean size), and by at most 0.03."], "outcome": "The top is a saddle that was converged on DFT's forces, with a negative curvature along its mode. DFT relaxations from its two sides gave the structures before and after it. Those could stop at 0.05 eV/Å, so either may be a shelf and no true minimum.", "top_above_the_reactants_eV": {"rev-vdW-DF2": 1.04, "r²SCAN+rVV10": 1.14, "optB88-vdW": 1.04, "RPBE": 0.92, "range": "0.22 eV, 21% of their mean size (0.10 eV without RPBE)"}, "reaction_energy_eV": {"rev-vdW-DF2": 0.56, "r²SCAN+rVV10": 0.67, "optB88-vdW": 0.63, "RPBE": 0.08, "range": "0.59 eV, 122% of their mean size (0.11 eV without RPBE)", "signs": "agree"}, "rates": {"about": "By transition-state theory, at kT/h over the highest in free energy of the top and the two sides, with no tunnelling, diffusion or count of equivalent paths. Where two fragments meet, a constant is per site, and is to be multiplied by both coverages. The adsorbate's atoms vibrate harmonically on a rigid slab, with imaginary modes and those under 50 cm⁻¹ raised to that, which understates the entropy of what is loosely bound.", "°C": [200, 300, 400], "forward": {"rev-vdW-DF2_zero_point_change_to_the_top_eV": -0.03, "rev-vdW-DF2_prefactor_over_the_top_at_300_°C_per_s": "2.3e+13", "log10_rate_constant_per_s": {"rev-vdW-DF2": [2.6, 4.5, 5.8], "r²SCAN+rVV10": [1.5, 3.6, 5.1], "optB88-vdW": [2.6, 4.5, 5.8], "RPBE": [3.8, 5.5, 6.7], "range": [2.3, 1.9, 1.6], "range_without_RPBE": [1.1, 0.9, 0.7]}}, "backward": {"rev-vdW-DF2_zero_point_change_to_the_top_eV": 0.0, "rev-vdW-DF2_prefactor_over_the_top_at_300_°C_per_s": "1.8e+11", "log10_rate_constant_per_s": {"rev-vdW-DF2": [6.2, 7.1, 7.7], "r²SCAN+rVV10": [6.3, 7.2, 7.8], "optB88-vdW": [6.9, 7.7, 8.2], "RPBE": [2.3, 3.9, 5.0], "range": [4.6, 3.8, 3.2], "range_without_RPBE": [0.7, 0.6, 0.5]}}}, "in_rev-vdW-DF2": {"apart": {"Ti(CH3CH(CH3)O)3(CH3C(CH3)O)*": "Ti to 4 Al and 1 Ti; O to 1 Al (×4); C to 1 Al", "Ti(CH3CH(CH3)O)3*": "Ti to 4 Al and 1 Ti; O to 1 Al (×2)", "CH3C(CH3)O*": "C to 1 Al; O to 1 Al and 1 Ti"}, "along_the_path": {"before": {"eV_against_the_top_on_the_structures_mesh": -0.99, "parting_Ti1–O44_Å": 2.03, "bonded": "Ti to 4 Al and 1 Ti; O to 1 Al (×4); C to 1 Al"}, "top": {"eV_against_the_top_on_the_structures_mesh": 0.0, "parting_Ti1–O44_Å": 3.83, "bonded": "Ti to 4 Al and 1 Ti; O to 1 Al (×4); C to 1 Al"}, "after": {"eV_against_the_top_on_the_structures_mesh": -0.07, "parting_Ti1–O44_Å": 4.25, "bonded": "Ti to 4 Al and 1 Ti; O to 1 Al (×3); C to 1 Al; O to 1 Al and 1 Ti"}}, "at_the_top": {"bonds_to_the_slab_Å": {"Ti1–Ti(s)": [2.68], "Ti1–Al(s)": [2.78, 2.85, 2.93, 3.12], "O12–Al(s)": [1.94], "O23–Al(s)": [1.92], "O34–Al(s)": [1.9], "C39–Al(s)": [2.03], "O44–Al(s)": [1.78]}, "own_bonds_Å": {"C2–C6": 1.52, "C6–C8": 1.52, "Ti1–O12": 1.99, "C6–O12": 1.46, "C13–C17": 1.52, "C17–C19": 1.52, "Ti1–O23": 1.99, "C17–O23": 1.47, "C24–C28": 1.52, "C28–C30": 1.52, "Ti1–O34": 1.96, "C28–O34": 1.46, "C35–C39": 1.52, "C39–C40": 1.52, "C39–O44": 1.47}, "bader_charge_e": -2.69, "bader_charges_e": {"Ti1": 1.25, "C2": 0.01, "C6": 0.44, "C8": 0.01, "O12": -1.31, "C13": 0.0, "C17": 0.46, "C19": 0.03, "O23": -1.29, "C24": 0.02, "C28": 0.46, "C30": 0.01, "O34": -1.3, "C35": 0.02, "C39": -0.13, "C40": 0.0, "O44": -1.31}, "work_function_eV": {"clean": 4.31, "with_it": 3.34}, "d_band_centre_of_the_bonded_atoms_when_clean_eV": 1.23, "largest_move_of_a_slab_atom_Å": 0.3, "wavenumbers_cm-1": "51i 48 55 63 72 75 76 93 105 109 113 119 138 143 146 163 168 175 191 199 206 212 230 235 237 240 255 267 272 280 288 310 314 327 348 399 400 406 411 432 439 470 492 515 550 563 577 795 798 803 808 886 893 896 900 903 905 908 912 914 917 918 970 1071 1080 1081 1085 1115 1120 1130 1132 1145 1146 1148 1153 1302 1312 1313 1323 1324 1328 1338 1344 1348 1350 1352 1363 1365 1366 1404 1415 1417 1421 1422 1424 1425 1428 1429 1433 1438 1440 1441 1446 1449 1452 2865 2877 2885 2891 2918 2926 2928 2930 2933 2938 2939 2945 2957 2979 2990 2991 2994 2998 3001 3003 3005 3005 3011 3014 3021 3031 3049", "structure_Å": "Ti1 0.00 0.00 1.44; C2 1.30 1.16 4.32; H3 0.21 1.17 4.14; H4 1.61 0.13 4.56; H5 1.50 1.79 5.20; C6 2.07 1.68 3.12; H7 1.74 2.72 2.89; C8 3.57 1.65 3.32; H9 3.92 0.62 3.49; H10 4.10 2.05 2.44; H11 3.84 2.26 4.19; O12 1.70 0.89 1.94; C13 -3.14 -1.98 2.93; H14 -4.08 -1.84 2.36; H15 -2.50 -2.68 2.37; H16 -3.39 -2.45 3.90; C17 -2.46 -0.65 3.17; H18 -1.59 -0.79 3.83; C19 -3.40 0.37 3.80; H20 -3.84 -0.06 4.71; H21 -4.22 0.60 3.10; H22 -2.89 1.30 4.06; O23 -1.93 -0.11 1.91; C24 0.15 -3.93 3.25; H25 0.55 -4.58 2.45; H26 0.46 -4.34 4.22; H27 -0.94 -3.95 3.19; C28 0.69 -2.51 3.10; H29 0.28 -1.89 3.92; C30 2.21 -2.46 3.16; H31 2.66 -3.13 2.41; H32 2.56 -2.77 4.16; H33 2.58 -1.44 2.96; O34 0.22 -1.90 1.86; C35 -0.81 5.58 2.64; H36 -0.39 6.37 1.99; H37 -0.09 5.40 3.46; H38 -1.75 5.97 3.07; C39 -1.07 4.30 1.87; C40 -1.65 3.25 2.80; H41 -1.82 2.30 2.28; H42 -2.63 3.58 3.20; H43 -0.98 3.08 3.67; O44 0.21 3.82 1.34; Ti(s) -0.04 0.21 -1.23; Al(s) 2.41 1.04 0.14; Al(s) -2.47 -0.51 0.11; Al(s) 0.26 2.72 -0.06; Al(s) -0.22 -2.41 0.08; Al(s) -2.13 4.50 0.14"}}, "notes": ["Whatever has over nine atoms other than H is in a wider cell than the rest. Each energy is taken against its own cell's clean slab."], "run_times": ["a search for a fragment's poses with the learned potential PET-MAD (156 atoms): 1,404 s on 16 vCPUs (AMD EPYC).", "a search for a step's saddles with the learned potential PET-MAD (156 atoms): 1,736 s on 16 vCPUs (Intel Xeon).", "rev-vdW-DF2 search for a saddle and its ends in our DFT code, with the learned potential PET-MAD choosing the steps (156 atoms): 1,158 s on 16 vCPUs (Intel Xeon).", "rev-vdW-DF2 relaxation of a slab in our DFT code (112 atoms): 39 s on 16 vCPUs (AMD EPYC).", "rev-vdW-DF2 single point on a slab in our DFT code, with a search for lower electronic states, 3 runs (112 to 156 atoms): 21 to 331 s each on 16 vCPUs (AMD EPYC, Intel Xeon).", "r²SCAN+rVV10 single point on a slab in our DFT code, with a search for lower electronic states, 2 runs (112 to 156 atoms): 113 to 121 s each on 16 vCPUs (AMD EPYC).", "optB88-vdW single point on a slab in our DFT code, with a search for lower electronic states, 2 runs (112 to 156 atoms): 41 to 62 s each on 16 vCPUs (AMD EPYC, Intel Xeon).", "RPBE single point on a slab in our DFT code, with a search for lower electronic states, 2 runs (112 to 156 atoms): 27 to 32 s each on 16 vCPUs (AMD EPYC).", "searches for saddles and their ends with a learned potential, and not DFT (156 atoms): 28 s on one shared H100.", "rev-vdW-DF2 force constants of an adsorbate by finite differences in our DFT code, 8 runs (156 atoms): 608 to 1,905 s each on 16 vCPUs (AMD EPYC, Intel Xeon)."]}